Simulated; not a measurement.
{"formula": "LiTlNpCl5", "space_group": "C2/c", "property": "effective masses", "method": {"name": "r²SCAN+rVV10 without spin–orbit coupling or phonons, as the bare bands' conductivity masses, averaged over each edge's carriers at 300 K", "program": "The DFT code and BoltzTraP2 26.3.1"}, "notes": ["A carrier's mass is the harmonic mean over directions.", "The distance to the next band is the least at one k-point, among the states within 0.1 eV of the edge.", "The moments are held in their order, which a real crystal may have lost at 300 K. Another order, even of nearly the same energy, can halve or double a heavy mass.", "Values are capped at 50 mₑ. A heavier mass is only rough, and the interpolation's noise can make it far too light.", "In reality an actinide's 5f bands are much changed by spin–orbit coupling and by correlation, which are left out, so the figures for any edge that is made of them are only a rough guide.", "Coordinates of k are in the reciprocal axes of the conventional cell.", "The remaining notes are on the crystal's structure and ground state.", "A partly filled 5f shell has several states in r²SCAN, and a calculation can end in one that is up to 0.1 eV per atom above the lowest, with another gap and another ranking of the magnetic orders.", "The ground state's moments on neptunium are the spins alone, without the orbital moments that spin–orbit coupling brings. The real moments on neptunium, and their order, may be quite different, or they may vanish.", "r²SCAN puts the filled 5f levels of neptunium too high and the empty ones too low, so the real gap may be much wider than r²SCAN's, as it was by 1.5 to 2 eV in our tests of three dioxides.", "With spin–orbit coupling a gap in r²SCAN+rVV10 is usually too narrow, so it needn't be nearer the real one than the gap without.", "r²SCAN+rVV10 can choose the wrong magnetic order, or give one to a crystal that really has none."], "caution": "Some of these results are doubtful; see the notes after them.", "structure": {"cell": {"a": 8.526, "b": 12.101, "c": 9.698, "beta": 109.55}, "sites": [["Li", "4e", 0, 0.3141, 0.25], ["Tl", "4e", 0, 0.6331, 0.25], ["Np", "4a", 0, 0, 0], ["Cl", "4e", 0, 0.8956, 0.25], ["Cl", "8f", 0.1234, 0.1987, 0.1221], ["Cl", "8f", 0.1801, 0.4251, 0.4446]], "relaxed_in": "r²SCAN+rVV10", "starting_structure": "a calculated one from the Alexandria database"}, "values": {"electron_mass_mₑ": "over 50", "electron_masses_by_direction_mₑ": {"along b": "over 50", "along a": "over 50", "normal to the ab plane": "over 50"}, "electron_density_of_states_mass_mₑ": 21, "effective_density_of_conduction_states_at_300_K_per_cm3": 2.3e+21, "conduction_bottom_at": "zone-boundary point k = (0.5, 0.5, 0)", "distance_to_the_next_conduction_band_of_its_spin_eV": 0.08, "hole_mass_mₑ": 35, "hole_masses_by_direction_mₑ": {"along b": 18, "along a": 33, "normal to the ab plane": "over 50"}, "hole_density_of_states_mass_mₑ": 16, "effective_density_of_valence_states_at_300_K_per_cm3": 1.6e+21, "valence_top_at": "zone-boundary point k = (0.5, 0.5, 0)", "distance_to_the_next_valence_band_of_its_spin_eV": 0.1}, "ground_state": {"method": "r²SCAN+rVV10", "program": "dft", "energy_above_hull_meV_per_atom": 80, "magnetic_order": "antiferromagnetic", "kind_of_order_is_decided_in_this_method": false}, "notes_on_the_results": {"notes": ["Electrons, whose edge lies at the zone-boundary point k = (0.5, 0.5, 0): 62 mₑ along b, 120 along a and 1500 normal to the ab plane, with a harmonic mean of 120. Their density-of-states mass, with all bands and valleys, is 20.6 mₑ. At the edge's own wavevector, the next band of its spin lies 0.11 eV higher. Among the states within 0.1 eV of the edge, that vertical distance falls to about 0.08 eV.", "Holes, whose edge lies at the zone-boundary point k = (0.5, 0.5, 0): 18.2 mₑ along b, 33.3 along a and 2100 normal to the ab plane, with a harmonic mean of 35.2. Their density-of-states mass, with all bands and valleys, is 16.1 mₑ. At the edge's own wavevector, the next band of its spin lies 0.19 eV lower. Among the states within 0.1 eV of the edge, that vertical distance falls to about 0.10 eV.", "The gap of these bands, 1.87 eV, is well under HSE06's, 3.79, so their edges may be other states than the real ones, or have other shapes.", "The remaining notes are on the crystal's structure and ground state.", "The magnetic order is undecided, since the lowest states are too close to rank with confidence.", "The gap depends on the order: in r²SCAN+rVV10 and on the same k-points, another state, with a net moment of 4.0 μB per formula unit, has a gap that is 0.10 eV narrower."], "on_the_method": {"known_error": "We have no test on magnets or on bands as narrow as its electrons' and holes', whose masses depend strongly on the functional, and whose real carriers often hop as small polarons."}}, "run_times": {"this_property": ["r²SCAN+rVV10 single point with band energies, 5 runs (16 atoms, 100 k-points, spin-polarised): from 8.3 min to 12 min (both of those: bands at 320 k-points) on 16 vCPUs (Intel Xeon), summing to 50 min.", "BoltzTraP2, band interpolation and Boltzmann transport (16 atoms, 14 bands, 62 irreducible k-points): 6 s on 4 vCPUs (AMD EPYC).", "Together these used 13 vCPU-hours."]}}